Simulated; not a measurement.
{"formula": "CaGeSiO5", "space_group": "C2/c", "property": "point defect", "of": {"defect": "O vacancy", "site": ["O", "8f", 0.1887, 0.433, 0.9148]}, "method": {"name": "HSE06 supercell at one k-point, with the atoms held where r²SCAN left them after a search in PBEsol, and corrected for its size", "program": "VASP 6.6.1, with our DFT code for the band gap and the permittivities, and pydefect 0.10.1 for the correction", "known_error": "Seven anion vacancies' levels were 0.5 eV from measured ones on average."}, "notes": ["The remaining notes are on the crystal's structure and ground state.", "The gap in r²SCAN is typically 20 to 30% too narrow, by our tests."], "caution": "Some of these results are doubtful; see the notes after them.", "values": {"host_band_gap_eV": 5.72, "stable_charges": [2, 0, -1, -2], "transition_levels": [{"charges": "+2/0", "above_valence_band_eV": 3.71, "below_conduction_band_eV": 2.01}, {"charges": "0/-1", "above_valence_band_eV": 5.37, "below_conduction_band_eV": 0.35}, {"charges": "-1/-2", "above_valence_band_eV": 5.53, "below_conduction_band_eV": 0.19}]}, "structure": {"cell": {"a": 6.483, "b": 8.606, "c": 6.767, "beta": 113.52}, "sites": [["Ca", "4e", 0, 0.3326, 0.25], ["Ge", "4a", 0, 0, 0], ["Si", "4e", 0, 0.6843, 0.25], ["O", "4e", 0, 0.0714, 0.25], ["O", "8f", 0.1014, 0.2063, 0.6121], ["O", "8f", 0.1887, 0.433, 0.9148]], "relaxed_in": "r²SCAN", "starting_structure": "a calculated one from the Open Quantum Materials Database"}, "ground_state": {"method": "r²SCAN", "program": "our DFT code", "energy_above_hull_meV_per_atom": 0, "magnetic_order": "none"}, "notes_on_the_results": {"notes": ["Charges from +2 to −2 were calculated, in a supercell of 80 atoms whose images lie 9.6 Å apart. There, at one mean-value k-point, away from Γ, VASP relaxed 16 defect structures with PBEsol, and then, with r²SCAN, the best at each charge that the defect held. A relaxation stops, often at its first step in the second functional, once it is predicted to gain under 4 meV more in the first or 8 meV in the second, and that gain is counted. One that runs out of steps may have up to 50 meV left. The size correction (after Kumagai and Oba) uses a static permittivity of 9.5 to 11.9 by axis. Of three sites it is on the one that is lowest at a charge of +2, by 0.56 and 1.69 eV in PBEsol. Its other charges were started only there, and on another site its levels may differ.", "VASP then ran HSE06 on five of the defect's structures and on the perfect cell, with the atoms held. Those are the states that were stable in r²SCAN or might become so, and the hybrid hasn't tested any other charge. The valence-band top is the perfect cell's highest level, moved by r²SCAN's step from its k-point to the true top, and the gap of 5.7 eV is HSE06's by our DFT code.", "As the Fermi level rises through the gap, the defect's charge goes from +2 to 0, then −1, then −2. (+2/0) lies 3.71 eV above the valence-band top and 2.01 eV below the conduction-band bottom. It takes more than one electron at once (negative U), and there the charge +1 lies 0.55 eV higher. (0/−1) lies 5.37 eV above the valence-band top and 0.35 eV below the conduction-band bottom. (−1/−2) lies 5.53 eV above the valence-band top and 0.19 eV below the conduction-band bottom.", "Counting from the valence-band top, the study from r²SCAN's energies, in the same gap, has (+2/0) at 3.66 eV; (0/−1) at 5.32 eV; (−1/−2) at 5.49 eV.", "At a charge of +2, its nearest Si (at first 1.63 Å away) moves about 0.95 Å outwards, and its nearest Ge (at first 1.95 Å away) moves about 0.35 Å outwards. At a charge of 0, its nearest Si (at first 1.63 Å away) moves about 0.85 Å outwards, and its nearest Ge (at first 1.95 Å away) moves about 0.7 Å inwards. At a charge of −1, with one unpaired electron and 43% of the atoms' spin on one Ge, its nearest Si (at first 1.63 Å away) moves about 0.85 Å outwards, and its nearest Ge (at first 1.95 Å away) moves about 0.7 Å inwards. At a charge of −2, its nearest Si (at first 1.63 Å away) moves about 0.1 Å inwards, and its nearest Ge (at first 1.95 Å away) moves about 0.25 Å inwards.", "That near the conduction-band bottom, and at so high a charge, (−1/−2) may not lie in the gap at all, given the error of the correction for the cell's size.", "The charge −1 is stable by only 0.08 eV, which is within this method's error, so it may not be stable at all. In the study in r²SCAN, the last electron at a charge of −1 and −2 is bound hardly more deeply, if at all, than one that traps itself in the perfect crystal, which gains 0.30 eV with its self-interaction avoided. So it may belong or pass to the host, and those charges may not be stable. HSE06 often makes so wide a gap too narrow, by a few tenths of an eV or, in the widest, by over 2 eV, so levels may lie further from one edge or both than is given, and one just inside the true gap may be missed."]}, "run_times": {"this_property": ["Our DFT code, r²SCAN single point (16 atoms, 63 k-points): 8 s on 4 vCPUs (AMD EPYC).", "Our DFT code, HSE06 single point with band energies (16 atoms, 30 k-points, bands at 1 k-point): 46 s on 16 vCPUs (AMD EPYC).", "Our DFT code, r²SCAN single point with band energies (16 atoms, 135 k-points, bands at 4 k-points): 15 s on 4 vCPUs (AMD EPYC).", "Our DFT code, r²SCAN DFPT Γ-point phonons, permittivity and Born charges with their ground state (16 atoms, 63 k-points, further k-points of its own for the field's response): 18 s on 16 vCPUs (AMD EPYC).", "pydefect, finite-size charge corrections, 20 runs: 2 to 3 s each on 4 vCPUs (AMD EPYC), summing to 45 s.", "Its runs, timed or not, include those on the perfect crystal, and the semilocal search for the defect's structures."]}}